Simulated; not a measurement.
{"formula": "C7H7CuINO", "space_group": "P2_12_12_1", "property": "spin–orbit splittings at the band edges", "method": {"name": "r²SCAN with spin–orbit coupling", "program": "dft", "known_error": "In our tests on 11 semiconductors with no atom heavier than tellurium, r²SCAN's split-off energies were typically 5% under the measured ones (in Carrier and Wei, arXiv:cond-mat/0403409), while its gaps are usually too narrow, and its spin splittings have had only one test against measurement (Sakano et al., arXiv:1205.3005)."}, "notes": ["The bands, and so the gap, were made self-consistent with spin–orbit coupling, with no atom moved.", "The remaining notes are on the crystal's structure and ground state.", "r²SCAN binds monovalent Cu in halides too weakly against divalent Cu and the metal, by 0.3 to 0.5 eV for each Cu atom in our tests against measurement. So it makes the real CuCl, CuBr and CuI unstable, and halides with less Cu too stable.", "r²SCAN+rVV10 puts Cu's and Ag's filled d levels too high, so such a compound's gap is typically 0.6 to 1.1 eV too narrow, and can close."], "caution": "The crystal's structure or ground state is in some doubt; see the notes after the results.", "structure": {"cell": {"a": 3.95, "b": 8.152, "c": 25.823}, "sites": [["N", "4a", -0.0277, 0.069, 0.0928], ["H", "4a", 0.1634, 0.1697, 0.3841], ["H", "4a", 0.1704, 0.0173, 0.3017], ["H", "4a", 0.2707, 0.3862, 0.4484], ["H", "4a", 0.1488, -0.032, 0.7088], ["H", "4a", 0.1873, 0.4943, 0.1587], ["H", "4a", 0.2781, 0.7669, 0.6402], ["H", "4a", 0.2826, 0.5493, 0.7264], ["Cu", "4a", -0.0688, 0.2333, 0.0354], ["C", "4a", 0.1356, 0.4138, 0.4129], ["C", "4a", -0.074, 0.7929, 0.1236], ["C", "4a", 0.1049, 0.5312, 0.1975], ["C", "4a", 0.106, 0.832, 0.1684], ["C", "4a", 0.2912, 0.0058, 0.675], ["C", "4a", 0.1373, 0.1073, 0.1368], ["C", "4a", 0.2057, 0.7054, 0.2073], ["O", "4a", 0.1237, 0.2554, 0.7448], ["I", "4a", -0.0608, 0.055, 0.9511]], "relaxed_in": "r²SCAN+rVV10", "starting_structure": "a measured one from the Crystallography Open Database"}, "values": {"r²SCAN_gap_without_the_coupling_eV": 0.66, "r²SCAN_gap_with_the_coupling_eV": 0.62, "valence_top_at": "Γ", "conduction_bottom_at": "Γ", "valence_spin_splitting_meV": 0, "conduction_spin_splitting_meV": 0, "conduction_spin_splitting_coefficient_α_eV_Å": "under 0.05"}, "ground_state": {"method": "r²SCAN+rVV10", "program": "dft", "energy_above_hull_meV_per_atom": 218, "magnetic_order": "none"}, "notes_on_the_results": {"notes": ["Without the coupling, neither edge is a threefold level that lies clear of the other bands, so no split-off energy is given.", "Spins at the valence edge: the band's two branches lie within 1 meV of each other. At Γ the level is fourfold, or nearly, so no one linear coefficient describes it.", "Spins at the conduction edge: the band's two branches lie within 1 meV of each other. Near Γ they have no splitting that is linear in k, or one with a coefficient under 0.05 eV Å. The fit gives about 0.009, which is too small to be resolved here.", "The remaining notes are on the crystal's structure and ground state.", "The crystal's relaxation moved far from the starting structure.", "Its volume ends 8% smaller than in the measured structure from which it began. The calculation leaves out thermal and zero-point expansion."]}, "run_times": {"this_property": ["r²SCAN single point, 2 runs (72 atoms): 17 s (18 k-points) and 32 s (56 k-points) on 16 vCPUs (AMD EPYC).", "r²SCAN single point with band energies, 2 runs (72 atoms, 28 k-points): 20 s (bands at 4 k-points) and 45 s (bands at 54 k-points) on 16 vCPUs (AMD EPYC).", "r²SCAN+SOC single point with band energies (72 atoms, 24 k-points, with a search for the band edges over many further k-points): 6.7 min on 16 vCPUs (AMD EPYC).", "Together these used 2.3 vCPU-hours."]}}